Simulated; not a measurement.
{"formula": "CsLi3Ca4Br12", "space_group": "Im-3", "property": "spin–orbit splittings at the band edges", "method": {"name": "r²SCAN with spin–orbit coupling", "program": "dft", "known_error": "In our tests on 11 semiconductors with no atom heavier than tellurium, r²SCAN's split-off energies were typically 5% under the measured ones (in Carrier and Wei, arXiv:cond-mat/0403409), while its gaps are usually too narrow, and its spin splittings have had only one test against measurement (Sakano et al., arXiv:1205.3005)."}, "notes": ["The bands, and so the gap, were made self-consistent with spin–orbit coupling, with no atom moved.", "The crystal has an inversion, which with time reversal keeps every level twofold, so no band's spins are split.", "The remaining notes are on the crystal's structure and ground state.", "The gap of a halide in r²SCAN+rVV10 is typically 25 to 35% too narrow, by our tests."], "values": {"r²SCAN_gap_without_the_coupling_eV": 5.33, "r²SCAN_gap_with_the_coupling_eV": 5.23, "valence_top_at": "H", "conduction_bottom_at": "Γ", "valence_split_off_energy_eV": 0.079, "valence_spin_splitting_meV": 0, "valence_spin_splitting_coefficient_α_eV_Å": 0, "conduction_spin_splitting_meV": 0, "conduction_spin_splitting_coefficient_α_eV_Å": 0}, "structure": {"cell": {"a": 10.622}, "sites": [["Cs", "2a", 0, 0, 0], ["Li", "6b", 0, 0.5, 0.5], ["Ca", "8c", 0.25, 0.25, 0.25], ["Br", "24g", 0, 0.173, 0.3173]], "relaxed_in": "r²SCAN+rVV10", "starting_structure": "a calculated one from the Alexandria database"}, "ground_state": {"method": "r²SCAN+rVV10", "program": "dft", "energy_above_hull_meV_per_atom": 36, "magnetic_order": "none"}, "notes_on_the_results": {"notes": ["Without the coupling, the valence edge at H is a threefold level. With it, the edge there is twofold, counting spins, and a fourfold level lies 79 meV lower, which is the split-off energy. The coupling has the reverse of its sign in p orbitals, so papers often give this energy a minus sign.", "Without the coupling, the conduction edge isn't a threefold level that lies clear of the other bands, so it gets no split-off energy."]}, "run_times": {"this_property": ["r²SCAN single point, 2 runs (20 atoms): 13 s (3×3×3 k-mesh) and 22 s (4×4×4 k-mesh) on 4 vCPUs (Intel Xeon).", "r²SCAN single point with band energies (20 atoms, 3×3×3 k-mesh, bands at 25 k-points): 13 s on 16 vCPUs (Intel Xeon).", "r²SCAN single point with band energies (20 atoms, 3×3×3 k-mesh, bands at 14 k-points): 20 s on 4 vCPUs (Intel Xeon).", "r²SCAN+SOC single point with band energies (20 atoms, 3×3×3 k-mesh, with a search for the band edges over many further k-points): 14 s on 16 vCPUs (Intel Xeon).", "Together these used 11 vCPU-minutes."]}}